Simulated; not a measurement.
{"step": "WO2(C2H5)Cl* → WO2Cl* + C2H5*", "face": "W(110)", "about": "Part of a network of reactions for the thermal atomic layer deposition of W on itself. The slab was cut from the crystal at rev-vdW-DF2's lattice (a = 3.172 Å), and is 6.7 Å thick, with its lowest 50% of atoms held. In rev-vdW-DF2's tests of this slab with Cl, CO and an adatom, a finer k-mesh than the energies' moved an energy of adsorption by up to 0.04 eV (2.1%), a wider cell (where the site was the same) by 0.010 eV (0.5%), and more held layers by 0.02 eV (0.8%), where the percentages are of those energies' mean size.", "method": "Plane-wave PAW DFT in our DFT code. rev-vdW-DF2 made the structures and vibrations, from starts that learned potentials proposed, and r²SCAN+rVV10, optB88-vdW and RPBE are single points on those structures. optB88-vdW is close kin to rev-vdW-DF2, so their agreement shows little, and RPBE has no dispersion, so it binds large fragments too weakly. A star marks what is adsorbed. Each fragment is alone in its cell on a clean face, where a film that grows is crowded and rough. Energies are electronic, with no zero-point energy unless they say so. The slab is W64, with its lowest 32 atoms held, in a cell of 1.14 nm² by 25 Å, with a dipole correction. Its k-mesh is 3×3 for structures and 3×3 for energies, which are extrapolated from a Gaussian smearing of 0.2 eV. Each energy had a search for lower electronic states. rev-vdW-DF2's also tested for a magnet, and the other methods have spin only where it found one. Wavenumbers are with the slab held still, so by the reduced mass the stretch of a bond to one of its atoms is too low, by up to about half where that atom is much the lighter. Reactants and products are each at their lowest found, and apart, from runs that aren't among those timed here. Atoms count as bonded within 1.22 times the sum of their covalent radii plus 0.1 Å, and hollows of different stacking aren't told apart.", "search": "The learned potential PET-MAD began 18 scans and 40 guesses with the bonds half made, and refined the lowest, which it also tried at 24 other places. Another learned potential climbed from 32 copies of the lowest tops. DFT tried 2 of the lowest paths, and a lower one may exist. Moves between sites and conformers are taken to be faster than the step. One calculator jumped between all these structures, which is the likely cause of any warning on its trajectory's energy.", "known_errors": ["Against 15 barriers of small molecules on Ru, Rh, Ir and NiAl, derived from measurements (three are those of functionals that match molecular beams, one of them RPBE), the mean absolute error was 0.41 eV (46% of the mean size) in rev-vdW-DF2, 0.50 (55%) in r²SCAN+rVV10, 0.35 (39%) in optB88-vdW and 0.16 (18%) in RPBE. On average rev-vdW-DF2 put the 7 from the gas 0.56 eV (77%) too low, the 5 splittings on the surface 0.29 eV (31%) too low and the 3 recombinations 0.28 eV (22%) too high. In rev-vdW-DF2, 29 differences between them of over 0.2 eV (0.87 on average) were 58% off, and 86% had the right sign. So rev-vdW-DF2 missed our pass mark (0.2 eV and 25%, with differences under 50% off and 85% right in sign). RPBE met it. Trends between faces are barely tested. No measured case had a halogen, a precursor or a large ligand, or was on Mo or a silicide.", "In all 26 whole reactions that were checked against tabulated enthalpies (of metal halides, carbonyls and RuO₄), all four methods put the way from the gaseous precursor to the film too far uphill, by a mean 1.6 to 1.9 eV a molecule (47% to 57% of the mean size). Their spread doesn't show this error, and how it's shared among the steps is unknown.", "A random 162 steps were searched again on PET-MAD alone, about three times as hard and from another seed. In rev-vdW-DF2 its top was over 0.1 eV lower (about 14% of a typical barrier) in 24, and that much higher in 11. Only 10 of the lower ones were converged saddles that lead to the products, and those were at most 0.5 eV lower.", "As a test of the program alone, VASP made r²SCAN+rVV10 single points on the same structures for 1099 steps of smaller fragments without spin. Its barriers differed from our DFT code's by a mean 0.004 eV (0.6% of their mean size), and by at most 0.03."], "outcome": "The top is a saddle that was converged on DFT's forces, with a negative curvature along its mode. DFT relaxations from its two sides gave the structures before and after it. Those could stop at 0.05 eV/Å, so either may be a shelf and no true minimum.", "top_above_the_reactants_eV": {"rev-vdW-DF2": 0.61, "r²SCAN+rVV10": 0.56, "optB88-vdW": 0.69, "RPBE": 0.86, "range": "0.30 eV, 44% of their mean size (0.13 eV without RPBE)"}, "reaction_energy_eV": {"rev-vdW-DF2": -0.52, "r²SCAN+rVV10": -0.7, "optB88-vdW": -0.34, "RPBE": -0.19, "range": "0.51 eV, 117% of their mean size (0.36 eV without RPBE)", "signs": "agree"}, "rates": {"about": "By transition-state theory, at kT/h over the highest in free energy of the top and the two sides, with no tunnelling, diffusion or count of equivalent paths. Where two fragments meet, a constant is per site, and is to be multiplied by both coverages. The adsorbate's atoms vibrate harmonically on a rigid slab, with imaginary modes and those under 50 cm⁻¹ raised to that, which understates the entropy of what is loosely bound.", "°C": [200, 300, 400], "forward": {"rev-vdW-DF2_zero_point_change_to_the_top_eV": -0.08, "rev-vdW-DF2_prefactor_over_the_top_at_300_°C_per_s": "3.7e+12", "log10_rate_constant_per_s": {"rev-vdW-DF2": [6.9, 7.9, 8.7], "r²SCAN+rVV10": [7.4, 8.4, 9.0], "optB88-vdW": [6.0, 7.2, 8.0], "RPBE": [4.2, 5.7, 6.7], "range": [3.2, 2.7, 2.3], "range_without_RPBE": [1.4, 1.2, 1.0]}}, "backward": {"rev-vdW-DF2_zero_point_change_to_the_top_eV": -0.01, "rev-vdW-DF2_prefactor_over_the_top_at_300_°C_per_s": "2.4e+13", "log10_rate_constant_per_s": {"rev-vdW-DF2": [1.4, 3.5, 5.1], "r²SCAN+rVV10": [-0.1, 2.3, 4.0], "optB88-vdW": [2.3, 4.3, 5.7], "RPBE": [2.1, 4.2, 5.6], "range": [2.4, 2.0, 1.7], "range_without_RPBE": [2.4, 2.0, 1.7]}}}, "in_rev-vdW-DF2": {"apart": {"WO2(C2H5)Cl*": "W to 4 W; Cl to 1 W; O to 1 W (×2)", "WO2Cl*": "W to 4 W; O to 1 W; O to 3 W", "C2H5*": "C to 3 W; H to 1 W (×3); C to 1 W"}, "along_the_path": {"before": {"eV_against_the_top_on_the_structures_mesh": -0.38, "parting_W1–C2_Å": 2.12, "bonded": "W to 4 W; C to 1 W; H to 1 W; O to 3 W; O to 1 W"}, "top": {"eV_against_the_top_on_the_structures_mesh": 0.0, "parting_W1–C2_Å": 2.29, "bonded": "W to 4 W; C to 1 W; H to 1 W; O to 3 W; O to 1 W"}, "after": {"eV_against_the_top_on_the_structures_mesh": -0.82, "parting_W1–C2_Å": 3.73, "bonded": "W to 4 W; C to 3 W; H to 1 W (×2); C to 1 W; O to 3 W; O to 1 W"}}, "at_the_top": {"bonds_to_the_slab_Å": {"W1–W(s)": [2.63, 2.65, 2.9, 3.11], "C2–W(s)": [2.51], "H3–W(s)": [2.13], "O10–W(s)": [2.11, 2.13, 2.25], "O11–W(s)": [2.05]}, "own_bonds_Å": {"W1–C2": 2.29, "C2–C5": 1.53, "W1–Cl9": 2.36, "W1–O10": 2.19, "W1–O11": 1.82}, "bader_charge_e": -1.56, "bader_charges_e": {"W1": 1.48, "C2": -0.41, "C5": 0.02, "Cl9": -0.55, "O10": -1.15, "O11": -0.99}, "work_function_eV": {"clean": 5.02, "with_it": 5.12}, "d_band_centre_of_the_bonded_atoms_when_clean_eV": 0.0, "largest_move_of_a_slab_atom_Å": 0.2, "wavenumbers_cm-1": "176i 51 66 82 107 115 123 142 196 204 260 292 321 335 342 411 438 468 697 850 934 963 1144 1147 1289 1349 1416 1420 2495 2820 2911 2976 3001", "structure_Å": "W1 0.00 0.00 2.08; C2 -0.39 -2.24 2.38; H3 -0.11 -3.27 2.01; H4 0.54 -2.09 2.97; C5 -1.60 -2.40 3.31; H6 -1.37 -3.10 4.12; H7 -2.47 -2.77 2.75; H8 -1.90 -1.44 3.77; Cl9 0.85 0.15 4.27; O10 2.06 0.22 1.38; O11 -1.49 1.04 2.21; W(s) -0.92 -1.44 0.06; W(s) -1.86 1.19 0.20; W(s) 1.89 -1.40 0.04; W(s) 0.88 1.26 -0.06; W(s) 0.03 -4.01 0.01; W(s) 3.65 1.15 0.08"}}, "run_times": ["a search for a fragment's poses with the learned potential PET-MAD (75 atoms): 658 s on 16 vCPUs (AMD EPYC).", "a search for a step's saddles with the learned potential PET-MAD (75 atoms): 1,326 s on 16 vCPUs (Intel Xeon).", "rev-vdW-DF2 search for a saddle and its ends in our DFT code, with the learned potential PET-MAD choosing the steps (75 atoms): 3,839 s on 16 vCPUs (Intel Xeon).", "rev-vdW-DF2 relaxation of a slab in our DFT code (64 atoms): 78 s on 16 vCPUs (Intel Xeon).", "rev-vdW-DF2 single point on a slab in our DFT code, with a search for lower electronic states, 3 runs (64 to 75 atoms): 122 to 322 s each on 16 vCPUs (AMD EPYC, Intel Xeon).", "r²SCAN+rVV10 single point on a slab in our DFT code, with a search for lower electronic states, 2 runs (64 to 75 atoms): 151 to 476 s each on 16 vCPUs (AMD EPYC, Intel Xeon).", "optB88-vdW single point on a slab in our DFT code, with a search for lower electronic states, 2 runs (64 to 75 atoms): 45 to 80 s each on 16 vCPUs (AMD EPYC).", "RPBE single point on a slab in our DFT code, with a search for lower electronic states, 2 runs (64 to 75 atoms): 29 to 96 s each on 16 vCPUs (AMD EPYC, Intel Xeon).", "searches for saddles and their ends with a learned potential, and not DFT (75 atoms): 27 s on one shared H100.", "rev-vdW-DF2 force constants of an adsorbate by finite differences in our DFT code, 2 runs (75 atoms): 975 to 1,184 s each on 16 vCPUs (AMD EPYC)."]}